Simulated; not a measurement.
{"reaction": "Ti(MeCp)(NMe2)3 → Ti(MeCp)H(NMe2)2 + MeN=CH2", "what": "β-Hydride elimination from NMe2 in tris(dimethylamido)(methylcyclopentadienyl)titanium, in the gas", "ligands": {"MeCp": "methylcyclopentadienyl", "NMe2": "dimethylamido"}, "about": "Each species is calculated as one uncharged molecule in vacuum, in its lowest form found, whatever its form in a real solid, liquid or vapour. Molecules are chosen to fill series, and some have never been made.", "series": ["β-Hydride elimination from NMe2 in M(MeCp)(NMe2)3, in the gas", "β-Hydride elimination from X in Ti(MeCp)X3, in the gas", "β-Hydride elimination from NMe2 in Ti(NMe2)3Z, in the gas"], "method": {"program": "The DFT code, in Gaussian basis sets, with all electrons and scalar relativity (X2C).", "structures": "Shapes, conformers and spins were searched with the learned potential OrbMol-v2. The lowest few of each spin were then relaxed in PBE0-D3(BJ), which also gave the harmonic vibrations. That used x2c-TZVPPall on C and H, and the energies' basis on other atoms.", "energies": "Single points on those structures, each with a search for lower electronic states, in x2c-TZVPPall (quadruple zeta from K on) with added diffuse functions, and with no counterpoise correction. Open shells are unrestricted, and so is a singlet where that lowers it. Each species has the spin that is lowest in ωB97M-V, which is the main method. ωB97M(2) is a double hybrid.", "CCSD(T)": "On restricted Hartree–Fock orbitals, in x2c-TZVPPall, plus MP2's change on going to x2c-QZVPPall with added diffuse functions. Hf to Hg instead have cc-pwCVTZ-PP and cc-pwCVQZ-PP, with core potentials. The valence is correlated, with any shells just under it, and the rest is frozen. It isn't extrapolated to a complete basis.", "thermal_terms": "An ideal gas at 1 bar, of rigid rotors with PBE0-D3(BJ)'s unscaled harmonic vibrations. The entropy of modes under about 100 cm⁻¹ is damped by Grimme's formula. Only one conformer counts, so entropies and free energies of floppy molecules are rough. All the methods share these terms, and the spin–orbit shift.", "charges_and_bond_orders": "Intrinsic charges and spin populations come from the DFT code's own form of intrinsic atomic orbitals, and bond orders are Wiberg–Mayer indices in similar orbitals.", "spin_orbit_coupling": "Only degenerate radicals' first-order lowering is counted, from their PBE0 orbitals, or for a free atom from the DFT code's built-in PBE atom."}, "check_against_measurements": "This kind of step is unchecked, as the check had no such case. On 16 measured enthalpies of reductive elimination (of H2, CH4, SiH4 or a halogen, mostly from groups 13 and 14), ωB97M-V is off by a mean of 11 kJ/mol (3.7%), and passes the marks that were set beforehand.", "check_of_the_search": "Of 139 random reactions that were searched again, with 2.5 times the effort and other random starts, 0 of 263 species and 2 of 32 saddles came out over 4 kJ/mol lower. The largest fall in a barrier was 41 kJ/mol (13%). The reaction enthalpies moved by a mean of 0.1 kJ/mol (0.04%). That leaves out 1 whose repeat hadn't ended.", "products_less_reactants": {"enthalpy_at_298_K_kJ_per_mol": {"ωB97M-V": 161.2, "PBE0-D3(BJ)": 177.8, "r²SCAN-D4": 178.2, "ωB97M(2)": 173.2, "CCSD(T)": 171.1}, "agreement": "The 5 values agree on its sign. They span 17 kJ/mol, or 11% of ωB97M-V's.", "its_parts_kJ_per_mol": {"ωB97M-V electronic energy": 178.6, "spin–orbit shift": 0.0, "PBE0-D3(BJ) zero-point energy": -17.3, "heating to 298 K": -0.1}, "PBE0-D3(BJ)_entropy_at_298_K_J_per_mol_K": 172, "ωB97M-V_Gibbs_energy_at_1_bar_kJ_per_mol": {"298 K": 110, "500 K": 73, "700 K": 36}, "D3(BJ)_dispersion's_part_of_PBE0's_value_kJ_per_mol": 24.9}, "barrier": {"path": "One step, in the reactant's spin, in which a hydrogen moves from the ligand's β carbon to the centre, through a four-membered ring. No other mechanism was searched, and one may be faster.", "search": "It's the lowest found in 40 tries with the learned potential OrbMol-v2, refined in PBE0-D3(BJ). It was followed downhill to both sides in PBE0-D3(BJ) too.", "check_against_measurements": "This reaction counts as unchecked, as the check had too few cases like it. A check on 9 measured activation energies (of β-hydride elimination from alkyls of B, Al and Ga, and of the decay of SiH4, Si2H6 and GeH4) missed its marks, as only 5 gave a saddle in PBE0. With ωB97M-V added for such saddles, 9 of the same cases give one, and ωB97M-V is off by a mean of 10 kJ/mol (6.3%), and most on Si2H6, whose saddle lies under its products. Its changes between like molecules are 83% off, and too few are clear for a verdict.", "from_the_separate_reactants_to_the_saddle_without_tunnelling": {"enthalpy_at_298_K_kJ_per_mol": {"ωB97M-V": 208.6, "PBE0-D3(BJ)": 211.0, "r²SCAN-D4": 205.5, "ωB97M(2)": 212.3, "CCSD(T)": 210.6}, "agreement": "The 5 values agree on its sign. They span 7 kJ/mol, or 3% of ωB97M-V's.", "its_parts_kJ_per_mol": {"ωB97M-V electronic energy": 221.9, "spin–orbit shift": 0.0, "PBE0-D3(BJ) zero-point energy": -10.2, "heating to 298 K": -3.2}, "PBE0-D3(BJ)_entropy_at_298_K_J_per_mol_K": -25, "ωB97M-V_Gibbs_energy_at_1_bar_kJ_per_mol": {"298 K": 216, "500 K": 220, "700 K": 223}, "D3(BJ)_dispersion's_part_of_PBE0's_value_kJ_per_mol": -3.6}, "saddle_in_PBE0-D3(BJ)": {"imaginary_wavenumber_cm⁻¹": 182, "breaking": [{"bond": "C–H", "length_Å": 1.831, "order": 0.2}, {"bond": "Ti–N", "length_Å": 2.841, "order": 0.17}], "forming": [{"bond": "Ti–H", "length_Å": 1.753, "order": 0.57}], "moving_hydrogen's_intrinsic_charge_e": -0.24, "centre's_intrinsic_charge_e": 1.21, "atoms_Å": "Ti 0.000 0.000 0.000; C -1.011 -0.536 2.042; C -0.954 -1.749 1.328; C -0.222 -2.981 1.742; C -1.768 -1.588 0.176; C -2.337 -0.303 0.203; C -1.855 0.358 1.350; H -0.478 -0.327 2.957; H 0.508 -3.298 0.997; H 0.320 -2.807 2.672; H -0.926 -3.799 1.912; H -1.941 -2.335 -0.583; H -2.978 0.113 -0.557; H -2.070 1.373 1.647; C 2.268 -0.241 1.969; N 1.559 0.595 1.029; C 1.694 1.972 1.445; H 3.332 0.033 2.017; H 1.873 -0.126 2.992; H 2.200 -1.290 1.690; H 1.184 2.647 0.761; H 1.279 2.141 2.453; H 2.754 2.263 1.492; C 3.191 -1.355 -0.876; N 1.951 -1.998 -0.522; C 1.103 -2.172 -1.469; H 4.025 -1.899 -0.428; H 3.349 -1.302 -1.962; H 3.206 -0.338 -0.469; H 0.219 -2.772 -1.282; H -0.036 -0.743 -1.588; H 1.346 -1.994 -2.523; C -1.526 2.525 -1.040; N -0.423 1.627 -0.868; C 0.672 1.988 -1.747; H -1.913 2.495 -2.069; H -2.345 2.289 -0.365; H -1.219 3.563 -0.846; H 1.522 1.313 -1.619; H 1.030 3.005 -1.538; H 0.367 1.942 -2.800"}}, "rates": {"method": "Transition-state theory for this one path, with no tunnelling or recrossing. It's capped where the step or its reverse would outrun the collisions of hard spheres 5 Å across. It's the forward rate alone, in the high-pressure limit, so a small molecule at a reactor's pressure can be far slower, and a surface far faster. The rates aren't checked against measurements, and an error of 10 kJ/mol changes one 8-fold at 300 °C. The methods share their entropies, whose error can be tenfold too, and isn't in the spread.", "200 °C": {"log10_of_the_rate_per_s": {"ωB97M-V": -11.2, "PBE0-D3(BJ)": -11.5, "r²SCAN-D4": -10.9, "ωB97M(2)": -11.6, "CCSD(T)": -11.4}, "spread_across_methods_in_powers_of_ten": 0.8, "in_ωB97M-V": {"set_by": "the saddle", "ΔH_kJ_per_mol": 208, "log10_of_the_prefactor_of_exp(−ΔH/RT)_per_s": 11.7}}, "300 °C": {"log10_of_the_rate_per_s": {"ωB97M-V": -7.1, "PBE0-D3(BJ)": -7.3, "r²SCAN-D4": -6.8, "ωB97M(2)": -7.4, "CCSD(T)": -7.3}, "spread_across_methods_in_powers_of_ten": 0.6, "in_ωB97M-V": {"set_by": "the saddle", "ΔH_kJ_per_mol": 207, "log10_of_the_prefactor_of_exp(−ΔH/RT)_per_s": 11.8}}, "400 °C": {"log10_of_the_rate_per_s": {"ωB97M-V": -4.1, "PBE0-D3(BJ)": -4.3, "r²SCAN-D4": -3.9, "ωB97M(2)": -4.4, "CCSD(T)": -4.3}, "spread_across_methods_in_powers_of_ten": 0.5, "in_ωB97M-V": {"set_by": "the saddle", "ΔH_kJ_per_mol": 207, "log10_of_the_prefactor_of_exp(−ΔH/RT)_per_s": 11.9}}}, "species": [{"species": "Ti(MeCp)(NMe2)3", "name": "tris(dimethylamido)(methylcyclopentadienyl)titanium", "formula": "C12H25N3Ti", "spin": "singlet", "starts_relaxed": {"by the learned potential": 32, "by DFT, until clearly higher": 2}, "in_PBE0-D3(BJ)": {"bonds_to_the_centre": [{"ligand": "MeCp", "count": 1, "binds": "by 5 of its 5 possible donor atoms", "distances_Å": {"Ti–C": [2.405, 2.408, 2.422, 2.423, 2.428]}, "sum_of_those_bonds'_orders": 0.98, "ligand's_intrinsic_charge_e": -0.41}, {"ligand": "NMe2", "count": 3, "distances_Å": {"Ti–N": 1.922}, "bond_order": 0.95, "relaxed_force_constant_N_per_m": 268, "ligand's_intrinsic_charge_e": -0.32}], "angles_degrees": {"MeCp–Ti–N": [115, 117], "N–Ti–N": [101, 102, 103]}, "centre's_charge_e": {"intrinsic": 1.3, "Bader": 2.04}, "dipole_moment_D": 0.33, "highest_filled_level_eV": -5.58, "orbital_gap_eV": 4.88, "zero_point_energy_kJ_per_mol": 939.7, "entropy_at_298_K_J_per_mol_K": 618, "strongest_harmonic_infrared_bands_[cm⁻¹,km/mol]": [[997, 366], [2953, 284], [2961, 374], [2968, 161], [2996, 233]], "atoms_Å": "Ti 0.000 0.000 0.000; C -2.398 -0.007 0.224; C -1.882 0.025 1.535; C -2.057 1.108 2.545; C -1.194 -1.194 1.738; C -1.293 -1.968 0.569; C -2.032 -1.230 -0.376; H -2.963 0.782 -0.248; H -1.128 1.307 3.082; H -2.387 2.039 2.083; H -2.813 0.827 3.283; H -0.678 -1.473 2.643; H -0.847 -2.938 0.415; H -2.271 -1.530 -1.385; C 1.788 -0.128 2.341; N 1.241 0.694 1.293; C 1.676 2.058 1.431; H 2.881 -0.021 2.389; H 1.397 0.141 3.336; H 1.576 -1.184 2.168; H 1.303 2.668 0.610; H 1.333 2.507 2.377; H 2.774 2.125 1.432; C 2.532 -0.928 -1.123; N 1.106 -1.161 -1.055; C 0.766 -2.284 -1.890; H 2.820 -0.090 -0.493; H 3.096 -1.817 -0.802; H 2.848 -0.707 -2.154; H 1.291 -3.197 -1.570; H -0.302 -2.486 -1.883; H 1.061 -2.101 -2.934; C -0.977 2.666 -0.819; N -0.187 1.513 -1.158; C 0.307 1.611 -2.507; H -1.876 2.754 -1.449; H -1.297 2.640 0.223; H -0.400 3.593 -0.956; H 0.912 0.743 -2.761; H 0.923 2.513 -2.639; H -0.516 1.680 -3.235"}}, {"species": "Ti(MeCp)H(NMe2)2", "name": "bis(dimethylamido)hydrido(methylcyclopentadienyl)titanium", "formula": "C10H20N2Ti", "spin": "singlet", "starts_relaxed": {"by the learned potential": 32, "by DFT, until clearly higher": 2}, "in_PBE0-D3(BJ)": {"bonds_to_the_centre": [{"ligand": "MeCp", "count": 1, "binds": "by 5 of its 5 possible donor atoms", "distances_Å": {"Ti–C": [2.348, 2.371, 2.377, 2.378, 2.38]}, "sum_of_those_bonds'_orders": 1.11, "ligand's_intrinsic_charge_e": -0.33}, {"ligand": "H", "count": 1, "distances_Å": {"Ti–H": 1.713}, "bond_order": 0.79, "relaxed_force_constant_N_per_m": 158, "ligand's_intrinsic_charge_e": -0.31}, {"ligand": "NMe2", "count": 1, "distances_Å": {"Ti–N": 1.91}, "bond_order": 0.98, "relaxed_force_constant_N_per_m": 293, "ligand's_intrinsic_charge_e": -0.29}, {"ligand": "NMe2", "count": 1, "distances_Å": {"Ti–N": 1.886}, "bond_order": 1.03, "relaxed_force_constant_N_per_m": 311, "ligand's_intrinsic_charge_e": -0.25}], "angles_degrees": {"H–Ti–MeCp": [105], "H–Ti–N": [101, 104], "MeCp–Ti–N": [114, 122], "N–Ti–N": [108]}, "centre's_charge_e": {"intrinsic": 1.18, "Bader": 1.94}, "dipole_moment_D": 1.76, "highest_filled_level_eV": -5.99, "orbital_gap_eV": 5.1, "zero_point_energy_kJ_per_mol": 743.3, "entropy_at_298_K_J_per_mol_K": 529, "strongest_harmonic_infrared_bands_[cm⁻¹,km/mol]": [[974, 132], [1000, 128], [1673, 263], [2970, 248], [2978, 197]], "atoms_Å": "Ti 0.000 0.000 0.000; C 2.020 0.555 1.059; C 1.294 -0.235 1.982; C 0.809 0.200 3.322; C 1.163 -1.512 1.407; C 1.818 -1.523 0.152; C 2.366 -0.247 -0.051; H 2.275 1.595 1.202; H 1.611 0.125 4.061; H -0.016 -0.422 3.666; H 0.468 1.236 3.307; H 0.625 -2.342 1.842; H 1.876 -2.359 -0.524; H 2.898 0.081 -0.930; H -0.436 -1.301 -1.025; C -2.372 1.483 1.058; N -1.629 0.253 0.965; C -2.220 -0.776 1.781; H -1.908 2.266 0.458; H -2.419 1.842 2.097; H -3.409 1.355 0.716; H -1.655 -1.706 1.714; H -3.244 -0.998 1.452; H -2.277 -0.479 2.839; C -0.990 1.523 -1.998; N 0.201 1.463 -1.173; C 1.172 2.441 -1.567; H -1.490 2.498 -1.912; H -0.752 1.354 -3.055; H -1.708 0.750 -1.704; H 0.765 3.459 -1.486; H 2.061 2.386 -0.942; H 1.481 2.302 -2.613"}}, {"species": "MeN=CH2", "name": "N-methylmethanimine", "formula": "C2H5N", "smiles": "C=NC", "spin": "singlet"}], "run_times": ["search over shapes, conformers and spins, with the learned potential OrbMol-v2, 3 runs (8 to 41 atoms): 23 to 453 s each on 4 vCPUs (AMD EPYC).", "PBE0-D3(BJ) relaxations and vibrations, in the DFT code, 2 runs (33 to 41 atoms): 664 to 980 s each on 16 vCPUs (AMD EPYC).", "single points in four functionals, with PBE0's charges and bond orders, in the DFT code, 3 runs (33 to 41 atoms): 254 to 429 s each on 16 vCPUs (AMD EPYC).", "PBE0-D3(BJ) relaxations and vibrations, in the DFT code (8 atoms): 34 s on 4 vCPUs (AMD EPYC).", "single points in four functionals, with PBE0's charges and bond orders, in the DFT code (8 atoms): 23 s on 4 vCPUs (AMD EPYC).", "CCSD(T) in a triple-zeta basis, and MP2 in a quadruple-zeta one, in the DFT code, 2 runs (41 atoms): 199 to 212 s each on one H200.", "CCSD(T) in a triple-zeta basis, and MP2 in a quadruple-zeta one, in the DFT code (33 atoms): 121 s on one H100.", "CCSD(T) in a triple-zeta basis, and MP2 in a quadruple-zeta one, in the DFT code (8 atoms): 6 s on 8 vCPUs (AMD EPYC).", "search for the saddle point, with the learned potential OrbMol-v2 (41 atoms): 2,142 s on 4 vCPUs (AMD EPYC).", "PBE0-D3(BJ) saddle search and vibrations, in the DFT code (41 atoms): 1,702 s on 16 vCPUs (AMD EPYC)."]}